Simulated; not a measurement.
{"formula": "ZrGeF6", "space_group": "Fm-3m", "property": "effective masses", "method": {"name": "r²SCAN without spin–orbit coupling or phonons, as the bare bands' conductivity masses, averaged over each edge's carriers at 300 K", "program": "The DFT code and BoltzTraP2 26.3.1", "known_error": "In our tests against HSE06 with spin–orbit coupling, r²SCAN's mean masses were 8% off for the electrons of 12 semiconductors and 13% off for the holes of nine, which were mostly too light."}, "notes": ["The distance to the next band is the least at one k-point, among the states within 0.1 eV of the edge.", "The remaining notes are on the crystal's structure and ground state.", "The gap of a halide in r²SCAN is typically 25 to 35% too narrow, by our tests."], "caution": "The crystal's structure or ground state is in some doubt; see the notes after the results.", "values": {"electron_mass_mₑ": 2.1, "electron_density_of_states_mass_mₑ": 4.6, "effective_density_of_conduction_states_at_300_K_per_cm3": 2.5e+20, "conduction_bottom_at": "L", "distance_to_the_next_conduction_band_eV": 0.13, "hole_mass_mₑ": 0.75, "hole_density_of_states_mass_mₑ": 1.9, "effective_density_of_valence_states_at_300_K_per_cm3": 6.3e+19, "valence_top_at": "L", "distance_to_the_next_valence_band_eV": 2.69}, "structure": {"cell": {"a": 8.504}, "sites": [["Zr", "4a", 0, 0, 0], ["Ge", "4b", 0.5, 0.5, 0.5], ["F", "24e", 0.2371, 0, 0]], "relaxed_in": "r²SCAN", "starting_structure": "a calculated one from the Alexandria database"}, "ground_state": {"method": "r²SCAN", "program": "dft", "energy_above_hull_meV_per_atom": 119, "magnetic_order": "none"}, "notes_on_the_results": {"notes": ["The remaining notes are on the crystal's structure and ground state.", "Another structure of this formula, one built by analogy with a form of ZrSnF₆, in space group P2/c, lies 106 meV per atom below the crystal."]}, "run_times": {"this_property": ["r²SCAN single point with band energies, 3 runs (8 atoms, 4×4×4 k-mesh): from 8 s (bands at 20 k-points) to 9 s (bands at 89 k-points) on 4 vCPUs (AMD EPYC), summing to 25 s.", "r²SCAN single point with band energies, 2 runs (8 atoms, 4×4×4 k-mesh, bands at 320 k-points): 8 to 9 s each on 16 vCPUs (AMD EPYC).", "BoltzTraP2, band interpolation and Boltzmann transport (8 atoms, 4 bands, 170 irreducible k-points): 7 s on 4 vCPUs (AMD EPYC).", "Together these used 6.7 vCPU-minutes."]}}